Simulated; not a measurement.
{"formula": "Fe3Co4Pt", "space_group": "P4/mmm", "property": "Bader charges", "method": {"name": "r²SCAN, with Bader's analysis of the density", "program": "our DFT code", "known_error": "In our tests on over 100 crystals, our DFT code's and VASP's mean charges of an element differed by 0.01 e in the median, and by about 0.3 e at most, in perchlorates, where our DFT code's match a calculation with all the electrons."}, "notes": ["Sites are numbered by element in the order of the structure's list, and are given only where an element's atoms differ by 0.05 e or more.", "A Bader charge is not an oxidation state: in a salt it's usually smaller, and in an alloy it also counts how the atoms share the space.", "Our own script averages the atoms' charges, and gives any maximum of the density on a bond between two like atoms of a non-metal or metalloid to those atoms.", "Electrons between the atoms, as in an electride, count as an atom's unless the density has a maximum there.", "The values leave out spin–orbit coupling.", "The remaining notes are on the crystal's structure and ground state.", "r²SCAN puts the magnetic metals Cr, Fe and Co too low in energy beside many of their compounds, so one that has been made can seem unstable, most of all where that element is among its competing phases.", "r²SCAN can give a metal moments that are too large, or that the real one lacks, and can choose the wrong order."], "values": {"mean_charges_e": {"Fe": 0.36, "Co": -0.02, "Pt": -1.03}, "charges_of_unlike_sites_e": {"Fe1": 0.27, "Fe2": 0.53, "Fe3": 0.29}, "mean_basin_volumes_Å3": {"Fe": 10.7, "Co": 11.2, "Pt": 18.1}}, "structure": {"cell": {"a": 3.983, "c": 5.992}, "sites": [["Fe", "1a", 0, 0, 0], ["Fe", "1b", 0, 0, 0.5], ["Fe", "1c", 0.5, 0.5, 0], ["Co", "4i", 0, 0.5, 0.2328], ["Pt", "1d", 0.5, 0.5, 0.5]], "relaxed_in": "r²SCAN", "starting_structure": "a calculated one from the Alexandria database"}, "ground_state": {"method": "r²SCAN", "program": "our DFT code", "energy_above_hull_meV_per_atom": 50, "magnetic_order": "ferromagnetic"}, "run_times": {"this_property": ["Our DFT code, r²SCAN single point with Bader charges (8 atoms, 972 k-points, spin-polarised): 97 s on 4 vCPUs (AMD EPYC)."]}}